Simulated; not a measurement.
{"formula": "PtAl2", "space_group": "Fm-3m", "property": "vacancy", "of": {"defect": "Al vacancy", "charge": 0}, "method": {"name": "r²SCAN supercell, relaxed in a fixed cell", "program": "dft", "known_error": "In 25 pure metals the vacancy's energy was 0.3 eV from the measured one on average and up to 1.1 eV off; no alloy or metallic compound was checked, and of magnetic compounds only two oxides, whose O vacancies were 0.3 and 0.9 eV too high."}, "notes": ["It is in a supercell of 48 atoms that repeats every 10.2 Å.", "In the compound the chemical potential of Al is at most its element's, and wherever it is lower, the vacancy costs less by as much.", "The values leave out spin–orbit coupling."], "structure": {"cell": {"a": 5.904}, "sites": [["Pt", "4a", 0, 0, 0], ["Al", "8c", 0.25, 0.25, 0.25]], "relaxed_in": "r²SCAN", "starting_structure": "a measured one from the Crystallography Open Database"}, "values": {"formation_energy_with_its_atom_put_in_its_element_eV": 2.47, "the_same_with_no_atom_moved_eV": 2.53, "element_as": "fcc Al (space group Fm-3m)", "change_of_net_moment_muB": 0.0}, "ground_state": {"method": "r²SCAN", "program": "dft", "energy_above_hull_meV_per_atom": 0, "magnetic_order": "none"}, "notes_on_the_results": {"notes": ["Relaxing moves the nearest atoms: 4 Pt by 0.03 Å inwards on average; 6 Al by 0.01 Å outwards on average.", "A learned potential (PET-OMat) gave DFT its first guess, and found no other low minimum by pushing the atoms around this vacancy."]}, "run_times": {"this_property": ["The learned potential PET-OMat, relaxations of a supercell with a vacancy (47 atoms, 1 defect position): 30 s on 16 vCPUs (Intel Xeon).", "r²SCAN relaxation in a fixed cell, 2 runs (3×3×3 k-mesh, 3 steps): 55 s (47 atoms) and 69 s (48 atoms) on 16 vCPUs (AMD EPYC).", "r²SCAN single point, 3 runs (47 atoms): from 28 s (6×6×6 k-mesh) to 61 s (3×3×3 k-mesh, spin-polarised) on 16 vCPUs, summing to 2.3 min.", "r²SCAN single point, 3 runs: from 2 s (3 atoms, 432 k-points) to 26 s (47 atoms, 3×3×3 k-mesh) on 4 vCPUs (AMD EPYC), summing to 31 s.", "Together these used 80 vCPU-minutes.", "Its runs, timed or not, include those on the perfect crystal, but not any shared ones behind its element's energy."]}}